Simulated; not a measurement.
{"material": "Ta on AlAs(110)", "family": "semiconductors under one contact", "design": {"semiconductor": "AlAs", "face": "(110)", "contact": "Ta"}, "name": "Ta on AlAs(110)", "semiconductor": "AlAs", "semiconductor_face": "(110)", "contact": "Ta", "contact_structure": "bcc", "contact_space_group": "Im-3m", "spin": "none, so any magnetic order is left out", "terminating_element": null, "segregated_element": null, "method": "Periodic cells of alternating semiconductor and contact, each with two interfaces and its own orientation of the contact, which takes the strain. The learned potential PET-MAD chose each cell's endings and arrangement. Our DFT code then relaxed all but the semiconductor's middle in r²SCAN (PAW, 480 eV). A barrier joins r²SCAN's Fermi level to the bulk's HSE06 band edges through the electrostatic potential in that middle, with spin–orbit coupling in the valence edge. It and the interface energy are means of the cell's two interfaces. The interface energy is against the bulk semiconductor and the strained contact, whose strain energy is the learned potential's, at the chemical potentials given, which are in the middle of any range that is left free, and against the pure element for any added atoms. That with no reservoir has each cell at the potentials that favour it least, of those that the two crystals allow. A relaxation has settled once its forces are under 0.12 eV/Å and the next step promises under 0.03 eV, or once they are under 0.35 eV/Å and two steps have gained under 0.03 eV.", "check_against_measurements": {"summary": "The calculated electron barriers were compared with 84 published values, for cleanly laid metals and a few silicides on 16 semiconductors, and their difference between two semiconductors under one contact was 0.42 eV off (root mean square), or 0.38 eV without two partly finished cases. Diamond, SiC, GaN and ZnO were then set aside, as their barriers had been 0.6 to 1.2 eV off in separate checks of changing the contact, and on the other eleven it was 0.30 eV off, against 0.58 eV for predicting none, with barriers that were 0.16 eV too low on average, and nearly 0.4 eV on ZnS, ZnTe and CdTe. The difference between two contacts on one III–V crystal was worse than predicting none, and so was that between two nitrides or other such compounds on Si or Ge. On Ge, counting a later comparison, six of the seven contacts that were calculated under 0.35 eV measure 0.49 to 0.60. The ordered alloys, InAs, GaSb, AlSb, AlP, BP, BAs, BeTe, CdSe, the polar faces of CdS, compound contacts on any of these but Si and Ge, hole barriers, interface energies and the effect of changing the face are unchecked.", "properties": {"electron barrier": {"bar": "missed, with an error in a change of 0.42 eV, against a bar of 0.40 and 1.50 for predicting no change, once two partly finished cases are counted", "least_change_taken_as_resolved": "0.45 eV"}}, "failed": {"a barrier's change between two contacts on one III–V crystal": "an error in a change of 0.22 eV, against a bar of 0.40 and 0.17 for predicting no change", "a barrier's change between two nitrides or other such compounds on Si or Ge": "an error in a change of 0.36 eV, against a bar of 0.40 and 0.26 for predicting no change"}}, "notes": ["arsenic's chemical potential is against its layers as r²SCAN relaxed them, which lie much further apart than in grey arsenic", "every interface is clean and at 0 K; the search lets the outer 3 to 4 Å of each crystal mix, which for a reactive metal can take up most or all of the contact, as that may be only 11 Å thick", "the search is short and can miss the lowest arrangement, and the barriers have no image lowering or band bending", "the k-mesh is shifted to leave out the zone's centre, so states at a band's very edge aren't sampled; a negative barrier means that the Fermi level lies in the band, and its size is rough", "VASP supplied the band edges' small steps from the k-mesh to the true extrema, and the spin–orbit shift"], "caution": "Some of these results are doubtful; see the notes after them.", "electron_barrier_eV": 0.83, "hole_barrier_eV": 1.17, "hse06_band_gap_eV": 1.99, "interface_energy_J_per_m2": 0.81, "interface_energy_with_no_reservoir_J_per_m2": 1.17, "values_are": "means over the cells", "cells_without_a_result": 0, "barrier_standard_error_eV": 0.27, "barrier_standard_error_is": "from these cells' scatter", "chemical_potentials_against_the_elements_eV": {"Al": -0.63, "As": -0.63, "Ta": 0.0}, "cells": [{"contact_face": "(100)", "contact_strains_percent": [5.2, -0.8], "area_angstrom2": 68.4, "formula": "Al34As41Ta48", "electron_barrier_eV": 1.09, "hole_barrier_eV": 0.9, "interface_energy_J_per_m2": 0.63, "rough_electron_barriers_at_the_semiconductors_upper_and_lower_faces_from_the_field_in_its_middle_eV": [0.95, 1.23], "k_mesh": [4, 4, 1], "largest_force_eV_per_angstrom": 0.086, "relaxation_settled": true, "thickest_mixed_layer_angstrom": 0.0, "contact_atoms": 48, "contact_atoms_over_3.6_angstrom_from_the_semiconductors": 24, "structure_from_the_learned_potential": {"lattice_angstrom": [[4.014, 5.676, 0.0], [-8.028, 5.676, 0.0], [-2.034, 3.162, 37.342]], "species": ["Ta", "Ta", "Ta", "Ta", "Ta", "Ta", "Ta", "Ta", "Ta", "Ta", "Ta", "Ta", "Ta", "Ta", "Ta", "Ta", "Ta", "Ta", "As", "As", "As", "As", "As", "As", "Al", "As", "Al", "Al", "Al", "Al", "As", "As", "Al", "As", "Al", "As", "Al", "As", "Al", "As", "Al", "As", "Al", "As", "Al", "As", "Al", "As", "Al", "As", "Al", "As", "Al", "As", "Al", "As", "Al", "As", "Al", "As", "Al", "As", "Al", "As", "Al", "As", "Al", "As", "Al", "As", "Al", "As", "Al", "As", "Al", "As", "As", "Al", "As", "Al", "As", "Al", "Al", "Al", "As", "As", "Al", "As", "As", "As", "Al", "As", "As", "Ta", "Ta", "Ta", "Ta", "Ta", "Ta", "Ta", "Ta", "Ta", "Ta", "Ta", "Ta", "Ta", "Ta", "Ta", "Ta", "Ta", "Ta", "Ta", "Ta", "Ta", "Ta", "Ta", "Ta", "Ta", "Ta", "Ta", "Ta", "Ta", "Ta"], "cartesian_positions_angstrom": [[1.673, 6.713, -15.994], [-1.017, 8.622, -15.998], [-3.021, 5.789, -15.986], [-0.321, 3.891, -15.978], [-3.69, 10.515, -15.965], [-5.698, 7.68, -15.979], [-2.663, 3.431, -14.454], [-0.674, 6.243, -14.423], [-5.365, 5.334, -14.425], [-3.37, 8.139, -14.414], [0.017, 1.527, -14.391], [1.998, 4.354, -14.358], [1.64, 6.751, -12.831], [-0.971, 8.588, -12.835], [-0.331, 3.891, -12.739], [-3.697, 10.519, -12.715], [-3.013, 5.789, -12.7], [-5.689, 7.708, -12.531], [-5.317, 5.188, -11.713], [-3.255, 8.192, -11.675], [-2.674, 3.419, -11.673], [-0.124, 1.542, -11.63], [-0.694, 6.265, -11.608], [2.011, 4.458, -11.541], [-7.26, 5.503, -9.946], [-5.682, 7.318, -9.743], [-3.439, 6.267, -9.61], [0.945, 6.056, -9.606], [-2.179, 2.65, -8.199], [-2.096, 8.304, -8.174], [-0.12, 4.312, -8.116], [-4.052, 4.236, -8.125], [1.932, 3.034, -7.882], [-3.982, 9.952, -7.981], [-4.014, 5.676, -6.021], [-2.007, 7.095, -6.021], [-8.028, 5.676, -6.021], [-6.021, 7.095, -6.021], [0.0, 5.676, -6.021], [-2.007, 1.419, -6.021], [-2.007, 8.514, -4.014], [-4.014, 4.257, -4.014], [-6.021, 8.514, -4.014], [-4.014, 9.934, -4.014], [-2.007, 2.838, -4.014], [0.0, 4.257, -4.014], [-4.014, 5.676, -2.007], [-2.007, 7.095, -2.007], [0.0, 0.0, -2.007], [-6.021, 7.095, -2.007], [0.0, 5.676, -2.007], [-2.007, 1.419, -2.007], [-2.007, 8.514, 0.0], [-4.014, 4.257, 0.0], [-6.021, 8.514, 0.0], [-4.014, 9.934, 0.0], [-2.007, 2.838, 0.0], [0.0, 4.257, 0.0], [-4.014, 5.676, 2.007], [-2.007, 7.095, 2.007], [-8.028, 5.676, 2.007], [-6.021, 7.095, 2.007], [0.0, 5.676, 2.007], [-2.007, 1.419, 2.007], [-2.007, 8.514, 4.014], [-4.014, 4.257, 4.014], [2.007, 2.838, 4.014], [-4.014, 9.934, 4.014], [-2.007, 2.838, 4.014], [0.0, 4.257, 4.014], [-4.014, 5.676, 6.021], [-2.007, 7.095, 6.021], [-8.028, 5.676, 6.021], [-6.021, 7.095, 6.021], [0.0, 5.676, 6.021], [-2.007, 1.419, 6.021], [0.088, 4.182, 7.98], [-2.042, 2.984, 7.934], [-4.059, 9.929, 8.118], [-2.047, 8.595, 7.966], [-4.099, 4.336, 8.09], [-6.035, 8.258, 8.202], [-7.521, 6.244, 9.539], [0.144, 5.777, 9.786], [-2.06, 6.878, 9.729], [2.183, 7.165, 9.809], [-4.378, 5.932, 10.039], [-7.126, 6.117, 12.055], [-5.053, 8.94, 12.08], [-4.268, 4.102, 12.072], [-1.773, 2.384, 12.058], [0.248, 5.127, 12.185], [-2.339, 7.092, 12.166], [-4.723, 6.552, 13.091], [-2.708, 9.434, 13.204], [0.682, 2.789, 13.283], [2.617, 5.566, 13.308], [-2.058, 4.757, 13.379], [-0.091, 7.494, 13.421], [-5.047, 8.93, 14.866], [-1.695, 2.304, 14.861], [-7.06, 6.093, 14.881], [-4.41, 4.234, 14.895], [-2.396, 7.062, 14.964], [0.298, 5.146, 14.967], [-4.732, 6.574, 16.484], [-2.717, 9.426, 16.484], [0.632, 2.769, 16.486], [2.652, 5.632, 16.496], [-2.052, 4.671, 16.516], [-0.025, 7.533, 16.526], [-1.701, 2.316, 18.122], [-7.056, 6.101, 18.115], [-4.389, 4.218, 18.131], [0.305, 5.15, 18.123], [-5.053, 8.939, 18.113], [-2.382, 7.053, 18.119], [-0.029, 7.52, 19.731], [2.64, 5.63, 19.734], [-2.714, 9.413, 19.728], [-2.036, 4.684, 19.734], [0.636, 2.795, 19.734], [-4.714, 6.583, 19.732]]}, "structure_relaxed_in_r2scan": {"lattice_angstrom": [[4.014, 5.676, 0.0], [-8.028, 5.676, 0.0], [-2.019, 3.124, 37.321]], "species": ["Ta", "Ta", "Ta", "Ta", "Ta", "Ta", "Ta", "Ta", "Ta", "Ta", "Ta", "Ta", "Ta", "Ta", "Ta", "Ta", "Ta", "Ta", "As", "As", "As", "As", "As", "As", "Al", "As", "Al", "Al", "Al", "Al", "As", "As", "Al", "As", "Al", "As", "Al", "As", "Al", "As", "Al", "As", "Al", "As", "Al", "As", "Al", "As", "Al", "As", "Al", "As", "Al", "As", "Al", "As", "Al", "As", "Al", "As", "Al", "As", "Al", "As", "Al", "As", "Al", "As", "Al", "As", "Al", "As", "Al", "As", "Al", "As", "As", "Al", "As", "Al", "As", "Al", "Al", "Al", "As", "As", "Al", "As", "As", "As", "Al", "As", "As", "Ta", "Ta", "Ta", "Ta", "Ta", "Ta", "Ta", "Ta", "Ta", "Ta", "Ta", "Ta", "Ta", "Ta", "Ta", "Ta", "Ta", "Ta", "Ta", "Ta", "Ta", "Ta", "Ta", "Ta", "Ta", "Ta", "Ta", "Ta", "Ta", "Ta"], "cartesian_positions_angstrom": [[1.661, 6.747, -16.014], [-1.013, 8.638, -16.046], [-3.024, 5.813, -16.004], [-0.317, 3.903, -15.997], [-3.698, 10.534, -15.964], [-5.711, 7.712, -15.972], [-2.676, 3.446, -14.466], [-0.671, 6.277, -14.447], [-5.362, 5.349, -14.47], [-3.369, 8.156, -14.437], [0.006, 1.555, -14.426], [1.985, 4.378, -14.388], [1.634, 6.773, -12.853], [-0.991, 8.615, -12.844], [-0.342, 3.93, -12.785], [-3.697, 10.539, -12.752], [-3.019, 5.807, -12.774], [-5.706, 7.727, -12.583], [-5.325, 5.246, -11.734], [-3.286, 8.183, -11.652], [-2.688, 3.443, -11.659], [-0.112, 1.58, -11.657], [-0.712, 6.293, -11.605], [2.004, 4.464, -11.543], [-7.339, 5.503, -9.984], [-5.714, 7.28, -9.735], [-3.422, 6.35, -9.524], [0.928, 6.028, -9.636], [-2.168, 2.635, -8.202], [-2.078, 8.329, -8.166], [-0.128, 4.304, -8.128], [-4.032, 4.235, -8.145], [1.928, 3.029, -7.883], [-3.994, 9.957, -7.996], [-4.014, 5.676, -6.021], [-2.007, 7.095, -6.021], [-8.028, 5.676, -6.021], [-6.021, 7.095, -6.021], [0.0, 5.676, -6.021], [-2.007, 1.419, -6.021], [-2.007, 8.514, -4.014], [-4.014, 4.257, -4.014], [-6.021, 8.514, -4.014], [-4.014, 9.934, -4.014], [-2.007, 2.838, -4.014], [0.0, 4.257, -4.014], [-4.014, 5.676, -2.007], [-2.007, 7.095, -2.007], [0.0, 0.0, -2.007], [-6.021, 7.095, -2.007], [0.0, 5.676, -2.007], [-2.007, 1.419, -2.007], [-2.007, 8.514, 0.0], [-4.014, 4.257, 0.0], [-6.021, 8.514, 0.0], [-4.014, 9.934, 0.0], [-2.007, 2.838, 0.0], [0.0, 4.257, 0.0], [-4.014, 5.676, 2.007], [-2.007, 7.095, 2.007], [-8.028, 5.676, 2.007], [-6.021, 7.095, 2.007], [0.0, 5.676, 2.007], [-2.007, 1.419, 2.007], [-2.007, 8.514, 4.014], [-4.014, 4.257, 4.014], [2.007, 2.838, 4.014], [-4.014, 9.934, 4.014], [-2.007, 2.838, 4.014], [0.0, 4.257, 4.014], [-4.014, 5.676, 6.021], [-2.007, 7.095, 6.021], [-8.028, 5.676, 6.021], [-6.021, 7.095, 6.021], [0.0, 5.676, 6.021], [-2.007, 1.419, 6.021], [0.057, 4.201, 7.971], [-2.064, 2.983, 7.94], [-4.059, 9.947, 8.146], [-2.052, 8.594, 7.968], [-4.108, 4.349, 8.1], [-6.075, 8.298, 8.188], [-7.497, 6.3, 9.546], [0.179, 5.768, 9.792], [-2.013, 6.868, 9.718], [2.193, 7.154, 9.799], [-4.26, 5.844, 10.15], [-7.103, 6.098, 12.061], [-5.03, 8.902, 12.087], [-4.231, 4.021, 12.102], [-1.756, 2.388, 12.039], [0.248, 5.08, 12.186], [-2.321, 7.036, 12.189], [-4.704, 6.499, 13.095], [-2.674, 9.395, 13.215], [0.69, 2.748, 13.307], [2.639, 5.553, 13.318], [-2.034, 4.72, 13.447], [-0.06, 7.434, 13.464], [-5.027, 8.902, 14.891], [-1.679, 2.267, 14.886], [-7.057, 6.059, 14.9], [-4.395, 4.188, 14.928], [-2.391, 7.042, 15.001], [0.313, 5.119, 14.985], [-4.742, 6.531, 16.504], [-2.693, 9.431, 16.502], [0.647, 2.756, 16.493], [2.667, 5.597, 16.5], [-2.033, 4.645, 16.538], [-0.022, 7.505, 16.555], [-1.7, 2.289, 18.107], [-7.034, 6.089, 18.107], [-4.377, 4.206, 18.14], [0.332, 5.136, 18.134], [-5.046, 8.919, 18.109], [-2.387, 7.04, 18.123], [-0.01, 7.512, 19.715], [2.652, 5.632, 19.715], [-2.702, 9.388, 19.708], [-2.018, 4.649, 19.732], [0.624, 2.78, 19.73], [-4.697, 6.575, 19.711]]}}, {"contact_face": "(110)", "contact_strains_percent": [-0.8, -0.8], "area_angstrom2": 45.6, "formula": "Al22As24Ta36", "electron_barrier_eV": 0.56, "hole_barrier_eV": 1.43, "interface_energy_J_per_m2": 0.98, "k_mesh": [6, 4, 1], "largest_force_eV_per_angstrom": 0.115, "relaxation_settled": true, "thickest_mixed_layer_angstrom": 0.0, "contact_atoms": 36, "contact_atoms_over_3.6_angstrom_from_the_semiconductors": 24, "structure_from_the_learned_potential": {"lattice_angstrom": [[0.0, 5.676, 0.0], [-8.028, 0.0, 0.0], [2.666, 0.926, 36.678]], "species": ["Ta", "Ta", "Ta", "Ta", "Ta", "Ta", "Ta", "Ta", "Ta", "Ta", "Ta", "Ta", "As", "As", "Al", "As", "Al", "Al", "Al", "As", "As", "Al", "As", "Al", "As", "Al", "As", "Al", "As", "Al", "As", "Al", "As", "Al", "As", "Al", "As", "Al", "As", "Al", "As", "Al", "As", "Al", "As", "Al", "As", "Al", "As", "As", "As", "Al", "Al", "Al", "As", "Al", "As", "As", "Ta", "Ta", "Ta", "Ta", "Ta", "Ta", "Ta", "Ta", "Ta", "Ta", "Ta", "Ta", "Ta", "Ta", "Ta", "Ta", "Ta", "Ta", "Ta", "Ta", "Ta", "Ta", "Ta", "Ta"], "cartesian_positions_angstrom": [[-5.787, 0.225, -14.817], [-3.05, 3.984, -14.815], [-0.423, 4.967, -14.77], [-0.439, 2.128, -14.763], [-3.102, 1.165, -14.758], [-5.753, 3.045, -14.756], [-4.427, 4.905, -12.658], [-7.163, 1.111, -12.503], [-7.102, 3.939, -12.456], [-1.765, 0.286, -12.356], [-1.762, 3.159, -12.321], [-4.378, 2.09, -12.289], [-5.783, 5.602, -10.569], [-6.137, 2.511, -10.425], [-0.327, 4.97, -10.316], [-2.483, 1.733, -10.231], [-3.179, 4.74, -10.294], [-2.04, 2.761, -7.999], [-6.038, 2.947, -7.993], [-0.09, 4.254, -7.987], [-3.947, 4.252, -7.987], [-4.014, 0.0, -6.021], [-6.021, 1.419, -6.021], [0.0, 0.0, -6.021], [-2.007, 1.419, -6.021], [-2.007, 2.838, -4.014], [-4.014, 4.257, -4.014], [-6.021, 2.838, -4.014], [0.0, 4.257, -4.014], [0.0, 0.0, -2.007], [-2.007, 1.419, -2.007], [-4.014, 0.0, -2.007], [-6.021, 1.419, -2.007], [-6.021, 2.838, 0.0], [0.0, 4.257, 0.0], [-2.007, 2.838, 0.0], [-4.014, 4.257, 0.0], [-4.014, 0.0, 2.007], [-6.021, 1.419, 2.007], [0.0, 0.0, 2.007], [-2.007, 1.419, 2.007], [-2.007, 2.838, 4.014], [-4.014, 4.257, 4.014], [-6.021, 2.838, 4.014], [0.0, 4.257, 4.014], [0.0, 0.0, 6.021], [-2.007, 1.419, 6.021], [-4.014, 0.0, 6.021], [-6.021, 1.419, 6.021], [-7.962, 4.247, 7.982], [-4.106, 4.251, 7.985], [-2.026, 2.948, 7.993], [-6.054, 2.758, 7.999], [-7.203, 4.757, 10.29], [-6.496, 1.73, 10.232], [-4.351, 4.971, 10.316], [-2.12, 2.517, 10.426], [-1.773, 5.594, 10.57], [-0.37, 2.077, 12.294], [-5.784, 3.154, 12.324], [-5.786, 0.278, 12.362], [-3.096, 3.934, 12.458], [-3.154, 1.106, 12.499], [-0.419, 4.891, 12.663], [-1.745, 3.031, 14.757], [-7.121, 1.151, 14.763], [-4.46, 2.118, 14.766], [-4.443, 4.957, 14.775], [-7.068, 3.972, 14.82], [-1.778, 0.212, 14.819], [-3.1, 1.151, 17.151], [-3.096, 3.984, 17.157], [-5.77, 3.049, 17.154], [-0.42, 2.089, 17.152], [-5.777, 0.215, 17.151], [-0.422, 4.927, 17.17], [-4.438, 2.095, 19.528], [-4.437, 4.929, 19.524], [-7.109, 3.987, 19.537], [-1.758, 3.037, 19.528], [-7.116, 1.153, 19.534], [-1.763, 0.197, 19.513]]}, "structure_relaxed_in_r2scan": {"lattice_angstrom": [[0.0, 5.676, 0.0], [-8.028, 0.0, 0.0], [2.702, 0.945, 36.762]], "species": ["Ta", "Ta", "Ta", "Ta", "Ta", "Ta", "Ta", "Ta", "Ta", "Ta", "Ta", "Ta", "As", "As", "Al", "As", "Al", "Al", "Al", "As", "As", "Al", "As", "Al", "As", "Al", "As", "Al", "As", "Al", "As", "Al", "As", "Al", "As", "Al", "As", "Al", "As", "Al", "As", "Al", "As", "Al", "As", "Al", "As", "Al", "As", "As", "As", "Al", "Al", "Al", "As", "Al", "As", "As", "Ta", "Ta", "Ta", "Ta", "Ta", "Ta", "Ta", "Ta", "Ta", "Ta", "Ta", "Ta", "Ta", "Ta", "Ta", "Ta", "Ta", "Ta", "Ta", "Ta", "Ta", "Ta", "Ta", "Ta"], "cartesian_positions_angstrom": [[-5.824, 0.181, -14.867], [-3.102, 3.942, -14.858], [-0.471, 4.934, -14.846], [-0.468, 2.088, -14.832], [-3.139, 1.12, -14.812], [-5.784, 3.007, -14.814], [-4.434, 4.821, -12.652], [-7.197, 1.147, -12.561], [-7.178, 3.959, -12.549], [-1.8, 0.226, -12.37], [-1.802, 3.089, -12.342], [-4.413, 2.005, -12.402], [-5.815, 5.701, -10.597], [-6.058, 2.735, -10.53], [-0.362, 4.932, -10.326], [-2.505, 1.745, -10.224], [-3.235, 4.964, -10.195], [-2.023, 2.756, -8.008], [-6.011, 2.958, -8.019], [-0.071, 4.242, -7.985], [-3.923, 4.242, -7.949], [-4.014, 0.0, -6.021], [-6.021, 1.419, -6.021], [0.0, 0.0, -6.021], [-2.007, 1.419, -6.021], [-2.007, 2.838, -4.014], [-4.014, 4.257, -4.014], [-6.021, 2.838, -4.014], [0.0, 4.257, -4.014], [0.0, 0.0, -2.007], [-2.007, 1.419, -2.007], [-4.014, 0.0, -2.007], [-6.021, 1.419, -2.007], [-6.021, 2.838, 0.0], [0.0, 4.257, 0.0], [-2.007, 2.838, 0.0], [-4.014, 4.257, 0.0], [-4.014, 0.0, 2.007], [-6.021, 1.419, 2.007], [0.0, 0.0, 2.007], [-2.007, 1.419, 2.007], [-2.007, 2.838, 4.014], [-4.014, 4.257, 4.014], [-6.021, 2.838, 4.014], [0.0, 4.257, 4.014], [0.0, 0.0, 6.021], [-2.007, 1.419, 6.021], [-4.014, 0.0, 6.021], [-6.021, 1.419, 6.021], [-7.936, 4.238, 7.946], [-4.087, 4.24, 7.981], [-1.997, 2.955, 8.019], [-6.037, 2.751, 8.009], [-7.246, 4.929, 10.202], [-6.513, 1.73, 10.221], [-4.378, 4.934, 10.318], [-2.041, 2.732, 10.527], [-1.796, 5.696, 10.592], [-0.402, 2.015, 12.4], [-5.822, 3.097, 12.336], [-5.81, 0.229, 12.37], [-3.17, 3.966, 12.545], [-3.181, 1.147, 12.548], [-0.416, 4.824, 12.649], [-1.771, 3.004, 14.806], [-7.15, 1.123, 14.808], [-4.473, 2.1, 14.819], [-4.476, 4.942, 14.837], [-7.111, 3.944, 14.855], [-1.81, 0.183, 14.856], [-3.124, 1.138, 17.189], [-3.126, 3.962, 17.19], [-5.792, 3.018, 17.181], [-0.442, 2.089, 17.193], [-5.795, 0.187, 17.184], [-0.444, 4.914, 17.201], [-4.446, 2.086, 19.546], [-4.455, 4.909, 19.559], [-7.117, 3.962, 19.578], [-1.778, 3.026, 19.564], [-7.115, 1.136, 19.563], [-1.776, 0.177, 19.566]]}}], "notes_on_the_results": {"notes": ["in cells 1 and 2 the two interfaces together are rich in the semiconductor's anions, as the search could choose among a face's endings and add atoms; a real contact with fewer to draw on could have another barrier", "the search could add or remove atoms at the chemical potentials given, as if from a reservoir, and the interface energy includes what that gained; had the two crystals been their only source, with pure elements left over, the same cells would give 1.17 J/m², or less if those elements reacted in turn"]}, "run_times": ["structure search with the learned potential PET-MAD, 3 runs (82 to 142 atoms): 416 to 569 s each on 16 vCPUs (AMD EPYC).", "r²SCAN relaxation in our DFT code, 2 runs (82 to 123 atoms): 103 to 241 s each on 16 vCPUs (AMD EPYC).", "r²SCAN single point in our DFT code (123 atoms): 752 s on 16 vCPUs (AMD EPYC).", "r²SCAN single point in our DFT code (82 atoms): 106 s on 16 vCPUs (AMD EPYC)."]}